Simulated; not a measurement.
{"formula": "Y4PdIn12", "space_group": "Im-3m", "property": "Bader charges", "method": {"name": "r²SCAN, with Bader's analysis of the density", "program": "our DFT code", "known_error": "In our tests on over 100 crystals, our DFT code's and VASP's mean charges of an element differed by 0.01 e in the median, and by about 0.3 e at most, in perchlorates, where our DFT code's match a calculation with all the electrons."}, "notes": ["Sites are numbered by element in the order of the structure's list, and are given only where an element's atoms differ by 0.05 e or more.", "A Bader charge is not an oxidation state: in a salt it's usually smaller, and in an alloy it also counts how the atoms share the space.", "Our own script averages the atoms' charges, and gives any maximum of the density on a bond between two like atoms of a non-metal or metalloid to those atoms.", "Electrons between the atoms, as in an electride, count as an atom's unless the density has a maximum there."], "values": {"mean_charges_e": {"Y": 1.51, "Pd": -0.84, "In": -0.43}, "charges_of_unlike_sites_e": {"In1": -0.49, "In2": -0.38}, "mean_basin_volumes_Å3": {"Y": 17.9, "Pd": 21.6, "In": 26.4}}, "structure": {"cell": {"a": 9.357}, "sites": [["Y", "8c", 0.25, 0.25, 0.25], ["Pd", "2a", 0, 0, 0], ["In", "12d", 0.25, 0, 0.5], ["In", "12e", 0.2844, 0, 0]], "relaxed_in": "r²SCAN", "starting_structure": "a calculated one from the Alexandria database"}, "ground_state": {"method": "r²SCAN", "program": "our DFT code", "energy_above_hull_meV_per_atom": 34, "magnetic_order": "none"}, "run_times": {"this_property": ["Our DFT code, r²SCAN single point with Bader charges (17 atoms, 6×6×6 k-mesh): 55 s on 4 vCPUs (Intel Xeon)."]}}